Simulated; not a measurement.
{"fragment": "CNC", "formula": "C2N", "face": "Ni(111)", "about": "Part of a network of reactions for the thermal atomic layer deposition of Ni on itself. The slab was cut from the crystal at rev-vdW-DF2's lattice (a = 3.497 Å), and is 6.1 Å thick, with its lowest 50% of atoms held. It's a magnet in rev-vdW-DF2, with up to 0.7 μB on an atom, and the learned potentials that proposed its structures take no spin. In rev-vdW-DF2's tests of this slab with Cl, CO and an adatom, a finer k-mesh than the energies' moved an energy of adsorption by up to 0.01 eV (0.8%), a wider cell (where the site was the same) by 0.007 eV (0.4%), and more held layers by 0.01 eV (0.6%), where the percentages are of those energies' mean size. r²SCAN+rVV10 makes the clean slab a stronger magnet than rev-vdW-DF2 does (0.81 μB an atom against 0.65), and can stand apart on it: counted from CH₄ and H₂, it puts a C atom 0.48 eV higher, against at most 0.13 on the pure metals without spin.", "method": "Plane-wave PAW DFT. rev-vdW-DF2 made the structures and vibrations, from starts that learned potentials proposed, and r²SCAN+rVV10, optB88-vdW and RPBE are single points on those structures. optB88-vdW is close kin to rev-vdW-DF2, so their agreement shows little, and RPBE has no dispersion, so it binds large fragments too weakly. A star marks what is adsorbed. Each fragment is alone in its cell on a clean face, where a film that grows is crowded and rough. Energies are electronic, with no zero-point energy unless they say so. The slab is Ni64, with its lowest 32 atoms held, in a cell of 0.85 nm² by 20 Å, with a dipole correction. Its k-mesh is 2×2 shifted for structures and 3×3 shifted for energies, which are extrapolated from a Gaussian smearing of 0.2 eV. Each energy had a search for lower electronic states. rev-vdW-DF2's also tested for a magnet, and the other methods have spin only where it found one. Free molecules and solids were relaxed in rev-vdW-DF2 too, in cells and meshes of their own, and each method has one cutoff for them and the slab. Atoms count as bonded within 1.22 times the sum of their covalent radii plus 0.1 Å, and hollows of different stacking aren't told apart. Wavenumbers are with the slab held still, so by the reduced mass the stretch of a bond to one of its atoms is too low, by up to about half where that atom is much the lighter.", "search": "The learned potential PET-MAD relaxed 112 starts, which were made by docking it at random sites. It then tried 64 changes to the lowest. Another learned potential relaxed 144 more starts. DFT relaxed 2 of the proposed structures.", "known_errors": ["Against 9 binding energies of H, O and small molecules on Ru, Rh and Ir, derived from measurements, the mean absolute error was 0.33 eV (29% of the mean size) in rev-vdW-DF2, 0.49 (43%) in r²SCAN+rVV10, 0.33 (29%) in optB88-vdW and 0.29 (25%) in RPBE. In rev-vdW-DF2, all of them were too strong. RPBE's error is mostly that of NH₃ and two alkanes, which it binds too weakly or not at all. In rev-vdW-DF2, 7 differences between them of over 0.2 eV (0.61 on average) were 25% off, and 100% had the right sign. So rev-vdW-DF2 missed our pass mark (0.2 eV and 25%, with differences under 50% off and 85% right in sign). Trends between faces are barely tested. No measured case had a halogen, a precursor or a large ligand, or was on Mo or a compound.", "No measured case had B, Si, P, a bare cluster or a C–C scission, and the error in an energy of formation grows with each atom.", "A random 75 early fragments were searched again, about three times as hard and from another seed. In rev-vdW-DF2 that found a state over 0.1 eV lower (3% of a mean formation energy) in 6 of them, by at most 0.8 eV. The larger ones among them had had about 50 to 65 starts on PET-MAD, where later ones have 112."], "first_starts_that_became_something_else_on_PET-MAD": {"cyclo[CCN]*": 24, "CCN*": 1}, "formation_energy_eV": {"reaction": "2 CH4(g) + NH3(g) → CNC* + 5.5 H2(g)", "rev-vdW-DF2": 4.5, "r²SCAN+rVV10": 5.11, "optB88-vdW": 4.54, "RPBE": 5.55, "range": "1.05 eV, 21% of their mean size (0.61 eV without RPBE)", "signs": "agree"}, "in_rev-vdW-DF2": {"bonded": "C to 3 Ni (×2); N to 1 Ni", "bonds_to_the_slab_Å": {"C1–Ni(s)": [1.85, 1.87, 1.95], "N2–Ni(s)": [2.13], "C3–Ni(s)": [1.85, 1.86, 1.95]}, "own_bonds_Å": {"C1–N2": 1.35, "N2–C3": 1.35}, "bader_charge_e": -0.84, "bader_charges_e": {"C1": 0.09, "N2": -1.03, "C3": 0.1}, "work_function_eV": {"clean": 5.33, "with_it": 5.5}, "d_band_centre_of_the_bonded_atoms_when_clean_eV": -1.46, "moment_of_the_cell_μB": {"clean": 41.45, "with_it": 38.91}, "largest_move_of_a_slab_atom_Å": 0.2, "wavenumbers_cm-1": "218 288 385 391 440 460 489 965 1147", "poses_and_their_eV_above_it_on_the_structures_mesh": [["C to 3 Ni (×2); N to 1 Ni", 0.0], ["C to 3 Ni (×2); N to 1 Ni", 0.03]], "structure_Å": "C1 0.00 0.00 1.24; N2 1.12 0.24 1.96; C3 2.24 0.00 1.24; Ni(s) 1.12 0.91 -0.07; Ni(s) -0.16 -1.41 0.05; Ni(s) -1.36 0.75 0.20; Ni(s) 2.39 -1.41 0.05; Ni(s) 3.59 0.75 0.20"}, "run_times": ["a search for a fragment's poses with the learned potential PET-MAD (67 atoms): 316 s on 16 vCPUs (Intel Xeon).", "relaxations with a learned potential, and not DFT (67 atoms): 14 s on one shared H100.", "rev-vdW-DF2 relaxation of a slab, 3 runs (64 to 67 atoms): 78 to 251 s each on 16 vCPUs (AMD EPYC, Intel Xeon).", "rev-vdW-DF2 single point on a slab, with a search for lower electronic states, 3 runs (64 to 67 atoms): 79 to 201 s each on 16 vCPUs (AMD EPYC, Intel Xeon).", "r²SCAN+rVV10 single point on a slab, with a search for lower electronic states, 2 runs (64 to 67 atoms): 303 to 911 s each on 16 vCPUs (AMD EPYC, Intel Xeon).", "optB88-vdW single point on a slab, with a search for lower electronic states, 2 runs (64 to 67 atoms): 140 to 298 s each on 16 vCPUs (AMD EPYC, Intel Xeon).", "RPBE single point on a slab, with a search for lower electronic states, 2 runs (64 to 67 atoms): 141 to 388 s each on 16 vCPUs (Intel Xeon).", "rev-vdW-DF2 force constants of an adsorbate by finite differences in the DFT code (67 atoms): 558 s on 16 vCPUs (Intel Xeon)."]}